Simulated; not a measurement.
{"title": "First ligand exchange, on Si₀.₅Ge₀.₅(100), with OH on each dimer's Si and H on its Ge, on alternate sides of the row: Ti(NMe₂)₄ binds at O–H and loses NMe₂ as HNMe₂", "sort": "first ligand exchange", "process": "Steps of this sort occur in a precursor's half-cycle of atomic layer deposition. These molecules and this surface are one of many combinations that were calculated for comparison, and need not be a working process.", "equation": "O–H* + Ti(NMe₂)₄ → O–Ti(NMe₂)₃* + HNMe₂", "notation": "A star marks what is bound to the surface. NMe₂ is dimethylamido.", "surface": "Si₀.₅Ge₀.₅(100), with OH on each dimer's Si and H on its Ge, on alternate sides of the row", "molecules": ["Ti(NMe₂)₄, tetrakis(dimethylamido)titanium (TDMAT)", "HNMe₂, dimethylamine"], "series": [{"series": "on several surfaces: Ti(NMe₂)₄ binds at X–H and loses NMe₂ as HNMe₂", "what_changes": "the surface", "here": "Si₀.₅Ge₀.₅(100), with OH on each dimer's Si and H on its Ge, on alternate sides of the row"}, {"series": "on Si₀.₅Ge₀.₅(100), with OH on each dimer's Si and H on its Ge, on alternate sides of the row: M(NMe₂)₄ binds at O–H and loses NMe₂ as HNMe₂", "what_changes": "the central atom M", "here": "Ti"}, {"series": "on Si₀.₅Ge₀.₅(100), with OH on each dimer's Si and H on its Ge, on alternate sides of the row: TiL₄ binds at O–H and loses L as HL", "what_changes": "the ligand L", "here": "NMe₂"}], "method": {"slab": "The slab was cut from the bulk crystal, with 7 atomic layers and an H-capped back. The lowest 2 layers and their H are held. The best arrangements from annealing with the learned potential PET-MAD-S were at most 0.01 eV lower in DFT. The cell has r²SCAN+rVV10's own lattice constants. The alloy is one random arrangement, with each layer half Ge and every dimer Si–Ge, whereas Ge gathers at a real face. For this record DFT relaxed all but the 32 held atoms of the slab's 84 (Ge₂₈Si₂₈H₂₄O₄), in a periodic cell of 11.07 by 11.07 Å at 90° (1.22 nm²) that is 30 Å high.", "dft": "Plane-wave PAW DFT in our DFT code, with a cutoff of 540 eV (around which the plane waves fade out), a 2×2 mesh of k-points shifted from Γ by 0.5 and 0.5 of a step, Gaussian smearing of 0.01 eV and a dipole correction. Each gas is one molecule in a box, at the same cutoff. Structures were converged on r²SCAN+rVV10's own forces, to 0.03 eV/Å unless a doubt says otherwise, by our optimiser, in which a learned potential only chooses the next point. Each energy is then a single point with a search for lower electronic states, magnetic ones included. The values in HSE06-D3(BJ), rev-vdW-DF2, RPBE and ωB97M-V are such single points on r²SCAN+rVV10's structures, and not those methods' own minima or saddles. RPBE has no dispersion term, so can put a state that dispersion binds, as it does a large adsorbed molecule, far too high.", "search": "Paths were searched with the potential PET-MAD (PET-MAD-S 1.6, learned from r²SCAN without spin), with D3(BJ) added. From 2 choices of reacting atoms it relaxed 224 poses with the bonds half made, tried to climb from 32 of them to saddles, and drove the bonds from 20 other starts, and found 48 paths, repeats included. A second learned potential made 163 further searches for saddles and relaxed 200 poses of the adsorbed gas. The path that is given began as the second potential's proposal. 9 of the lowest paths were then tried in DFT. The record gives one that runs downhill from the gas if there is one, and otherwise the lowest, preferring those without side reactions. Each saddle has a negative curvature in DFT, and was followed down on both sides. A lower path, or another reaction altogether, may exist. Any barrier between the gas and the path's start wasn't searched for in DFT.", "zero_point_terms": "They are harmonic, from the vibrations of 16 atoms at and around the reacting bonds, with all the others held. Each is for r²SCAN+rVV10's own states, and needn't suit a method whose value is between others. None is given for a value whose free molecule isn't wholly among those atoms.", "warnings": "The optimiser's points go through the program's interface for dynamics, which can warn of a trajectory's energy whenever the search jumps to an unrelated structure. A real change of electronic state at a given structure shows against its single point, and is then listed as a doubt."}, "known_errors": ["This sort of step missed our check against measurements. Against 4 measured apparent activation energies, of silanes with silica's OH and of water with Al–CH₃, with zero-point terms added, r²SCAN+rVV10 was off by 0.27 eV on average (31% of their mean size), and too low in 2. On the same structures the error was 0.26 eV (30%) in HSE06-D3(BJ), 0.28 eV (33%) in rev-vdW-DF2, 0.48 eV (56%) in RPBE. Of 5 differences over 0.3 eV between those cases, r²SCAN+rVV10 had the right sign in 3, and was off by 0.45 eV (55%) on average. One reference was measured in supercritical CO₂, and one is our slope through two measured rates. No barrier of a metal precursor, or on a nitride, was checked. As a rough test of energies, one molecule's ligand exchanges in r²SCAN+rVV10 released this share of a whole cycle's measured heat, which includes the film's condensation: 72% for Al₂O₃.", "In 97 random steps of this kind, searched with one potential, a second search with twice the tries found a path more than 0.1 eV lower, or one with no barrier, in 16, where barriers averaged 0.9 eV. Three slower ones hadn't ended, and neither search can find a mechanism that wasn't among its routes.", "On our structures, mostly of non-metals, VASP's single points repeated 133 of r²SCAN+rVV10's barriers to 0.008 eV on average (1% of their mean size), and 159 reaction energies to 0.012 eV (1%). A finer k-mesh moved such values by under 0.01 eV on average (under 1%), and by 0.17 eV at most.", "Energies are electronic ones, extrapolated to no smearing, with no zero-point, thermal or entropy terms and no spin–orbit coupling. They hold for this slab and coverage, and the slab's size wasn't varied for this case."], "reacting_bonds": {"site_and_mechanism": "at an OH bonded to one Si, with that group's own hydrogen", "bonds_to_form": ["H80–N87", "Ti85–O79"], "bonds_to_break": ["O79–H80"], "bonds_free_to_break_or_stay": ["Ti85–N87"]}, "outcome": "One saddle was found on the path. The path's largest rise is from the path's end to the products apart.", "values": [{"quantity": "barrier", "definition": "The energy of the saddle less that of the path's start.", "eV": {"r²SCAN+rVV10": 0.03, "HSE06-D3(BJ)": 0.07, "rev-vdW-DF2": 0.02, "RPBE": 0.06, "ωB97M-V": 0.1}, "agreement": "The slab's 4 methods with dispersion span 0.08 eV.", "zero_point_term_to_add_eV": {"r²SCAN+rVV10": -0.07}}, {"quantity": "saddle's energy from the gas", "definition": "The energy of the saddle less that of the reactants apart. It's negative where the saddle lies below the gas's level.", "eV": {"r²SCAN+rVV10": -0.91, "HSE06-D3(BJ)": -0.93, "rev-vdW-DF2": -0.85, "RPBE": 0.42, "ωB97M-V": -0.82}, "agreement": "The slab's 4 methods with dispersion agree on the sign, and span 0.11 eV, or 12% of r²SCAN+rVV10's value. RPBE, without dispersion, has the opposite sign to r²SCAN+rVV10."}, {"quantity": "reverse barrier", "definition": "The energy of the saddle less that of the path's end.", "eV": {"r²SCAN+rVV10": 0.88, "HSE06-D3(BJ)": 0.85, "rev-vdW-DF2": 0.76, "RPBE": 0.36, "ωB97M-V": 1.01}, "agreement": "The slab's 4 methods with dispersion span 0.25 eV, or 28% of r²SCAN+rVV10's value.", "zero_point_term_to_add_eV": {"r²SCAN+rVV10": -0.19}}, {"quantity": "largest rise", "definition": "Each method's own largest rise from one state to a later one, between the reactants and the products, among the states that it calculated. In r²SCAN+rVV10 it's from the path's end to the products apart.", "eV": {"r²SCAN+rVV10": 0.33, "HSE06-D3(BJ)": 0.19, "rev-vdW-DF2": 0.23, "RPBE": 0.42, "ωB97M-V": 0.29}, "agreement": "The slab's 4 methods with dispersion span 0.14 eV, or 42% of r²SCAN+rVV10's value.", "zero_point_term_to_add_eV": {"r²SCAN+rVV10": -0.09}}, {"quantity": "adsorption energy", "definition": "The energy of the path's start less that of the reactants apart. It's negative where the gas binds, before it reacts. Only places near the reacting sites were searched.", "eV": {"r²SCAN+rVV10": -0.95, "HSE06-D3(BJ)": -1.0, "rev-vdW-DF2": -0.87, "RPBE": 0.36, "ωB97M-V": -0.92}, "agreement": "The slab's 4 methods with dispersion agree on the sign, and span 0.13 eV, or 14% of r²SCAN+rVV10's value. RPBE, without dispersion, has the opposite sign to r²SCAN+rVV10."}, {"quantity": "reaction energy", "definition": "The energy of the products apart less that of the reactants apart. It's negative where the step releases energy. The surface after was relaxed from this path's end, and may not be in its lowest form.", "eV": {"r²SCAN+rVV10": -1.46, "HSE06-D3(BJ)": -1.59, "rev-vdW-DF2": -1.37, "RPBE": -0.72, "ωB97M-V": -1.53}, "agreement": "The slab's 4 methods with dispersion agree on the sign, and span 0.22 eV, or 15% of r²SCAN+rVV10's value. RPBE, without dispersion, has the same sign as r²SCAN+rVV10."}, {"quantity": "reaction energy before anything leaves", "definition": "The energy of the path's end less that of the reactants apart.", "eV": {"r²SCAN+rVV10": -1.79, "HSE06-D3(BJ)": -1.78, "rev-vdW-DF2": -1.61, "RPBE": 0.06, "ωB97M-V": -1.82}, "agreement": "The slab's 4 methods with dispersion agree on the sign, and span 0.21 eV, or 12% of r²SCAN+rVV10's value. RPBE, without dispersion, has the opposite sign to r²SCAN+rVV10."}, {"quantity": "desorption energy of what leaves", "definition": "The energy of the products apart less that of the path's end. It includes the surface's relaxation afterwards, and no barrier to it was searched for.", "eV": {"r²SCAN+rVV10": 0.33, "HSE06-D3(BJ)": 0.19, "rev-vdW-DF2": 0.23, "RPBE": -0.78, "ωB97M-V": 0.29}, "agreement": "The slab's 4 methods with dispersion agree on the sign, and span 0.14 eV, or 42% of r²SCAN+rVV10's value. RPBE, without dispersion, has the opposite sign to r²SCAN+rVV10.", "zero_point_term_to_add_eV": {"r²SCAN+rVV10": -0.09}}], "rate_constants": {"about": "log₁₀ of rates in s⁻¹ over one saddle at one site, by harmonic transition-state theory. Each takes its method's energies, and r²SCAN+rVV10's quantum vibrations of the atoms that the zero-point terms cover, with those under 50 cm⁻¹ raised to that. The spread is that of the methods with dispersion. It isn't the whole error, since tunnelling, other paths, anharmonic motion and the other atoms' entropy are left out. None is given where a barrier is too low for the theory, or from a molecule that the method binds by under 3kT. They haven't been checked against measurements, and aren't rates of growth or etching.", "tables": [{"of": "Backwards from the path's end over the saddle. The molecule can desorb instead, so this doesn't rank gases by how readily they react.", "rates": [{"celsius": 100, "log10_per_second": {"r²SCAN+rVV10": 3.6, "HSE06-D3(BJ)": 3.9, "rev-vdW-DF2": 5.2, "RPBE": null, "ωB97M-V": 1.8}, "spread_in_decades": 3.4}, {"celsius": 200, "log10_per_second": {"r²SCAN+rVV10": 5.6, "HSE06-D3(BJ)": null, "rev-vdW-DF2": 6.9, "RPBE": null, "ωB97M-V": 4.3}}, {"celsius": 300, "log10_per_second": {"r²SCAN+rVV10": 7.0, "HSE06-D3(BJ)": null, "rev-vdW-DF2": null, "RPBE": null, "ωB97M-V": 5.8}}, {"celsius": 400, "log10_per_second": {"r²SCAN+rVV10": 7.9, "HSE06-D3(BJ)": null, "rev-vdW-DF2": null, "RPBE": null, "ωB97M-V": 7.0}}]}]}, "notes": ["A separate search over sites and conformers found no product of this equation alone that lies more than 0.05 eV below this path's."], "states": {"about": "All of these are r²SCAN+rVV10's, unless a key names another method. An atom's number is its place in the cell, and a bonded neighbour is any atom within about 1.3 times the sum of the covalent radii, which at a saddle can be a mere contact. Energies count from the surface before the step, with any arriving gas far away. An imaginary wavenumber is from DFT's curvature along a direction that the optimiser's model gave, so its size is a lower limit. Stiff vibrations are the harmonic ones above 1300 cm⁻¹, of the atoms around the reacting bonds alone. Bader's charges are left out where their basins were doubtful, and on a slab with covalent bonds between like atoms, where their signs can mislead. Löwdin's are on another scale, and are too positive by the electrons that their orbitals miss, as their mean shows. A slab's gap and edges are those of the whole thin slab at its k-points, surface states and underside included, so they aren't the material's own. Those points omit Γ, so they can overstate even the slab's gap, and serve only to compare states. Where a molecule has no bound empty level, its LUMO is a state of its box. The dipole is the whole cell's, and is positive where its positive end is on top.", "in_order": [{"state": "the surface before the step", "is": "a minimum", "lengths_Å": {"O79–H80": 0.96}, "stiff_vibrations_per_cm": [3836], "bonded_neighbours_Å": {"O79": "H80 0.96, Si53 1.66", "H80": "O79 0.96"}, "loewdin_charges_e": {"O79": -0.74, "H80": 0.43, "mean of all atoms": 0.04}, "gap_eV": {"r²SCAN+rVV10": 1.48, "HSE06-D3(BJ)": 1.89}, "band_edges_from_the_vacuum_eV": {"r²SCAN+rVV10": {"highest_filled": -4.72, "lowest_empty": -3.24}, "HSE06-D3(BJ)": {"highest_filled": -4.98, "lowest_empty": -3.09}}, "dipole_e_Å": 0.23}, {"state": "the arriving gas", "is": "a molecule of TiC₈H₂₄N₄", "lengths_Å": {"Ti85–N87": 1.91}, "bonded_neighbours_Å": {"Ti85": "N96 1.91, N105 1.91, N114 1.91, N87 1.91", "N87": "C88 1.44, C86 1.45, Ti85 1.91"}, "loewdin_charges_e": {"Ti85": 1.26, "N87": -0.43, "mean of all atoms": 0.04}, "homo_lumo_gap_eV": {"r²SCAN+rVV10": 3.46, "HSE06-D3(BJ)": 4.55}}, {"state": "the path's start", "is": "a minimum", "energy_eV": -0.95, "lengths_Å": {"H80–N87": 1.61, "Ti85–O79": 3.39, "O79–H80": 1.03, "Ti85–N87": 1.99}, "bonded_neighbours_Å": {"O79": "H80 1.03, Si53 1.63", "H80": "O79 1.03", "Ti85": "N114 1.89, N96 1.90, N105 1.90, N87 1.99", "N87": "C86 1.46, C88 1.46, Ti85 1.99"}, "loewdin_charges_e": {"O79": -0.76, "H80": 0.35, "Ti85": 1.26, "N87": -0.45, "mean of all atoms": 0.03}, "gap_eV": {"r²SCAN+rVV10": 1.48, "HSE06-D3(BJ)": 1.89}, "dipole_e_Å": 0.61}, {"state": "the saddle", "is": "a saddle", "energy_eV": -0.91, "lengths_Å": {"H80–N87": 1.32, "Ti85–O79": 3.32, "O79–H80": 1.17, "Ti85–N87": 2.05}, "angles_deg": {"O79–H80–N87": 175, "Ti85–N87–H80": 96, "H80–O79–Ti85": 41, "N87–Ti85–O79": 49}, "imaginary_wavenumber_per_cm": 513, "bonded_neighbours_Å": {"O79": "H80 1.17, Si53 1.60", "H80": "O79 1.17, N87 1.32", "Ti85": "N114 1.88, N105 1.89, N96 1.89, N87 2.05", "N87": "H80 1.32, C88 1.46, C86 1.46, Ti85 2.05"}, "loewdin_charges_e": {"O79": -0.8, "H80": 0.32, "Ti85": 1.27, "N87": -0.42, "mean of all atoms": 0.03}, "gap_eV": {"r²SCAN+rVV10": 1.46, "HSE06-D3(BJ)": 1.87}, "dipole_e_Å": 0.86}, {"state": "the path's end", "is": "a minimum", "energy_eV": -1.79, "lengths_Å": {"H80–N87": 1.02, "Ti85–O79": 1.97, "O79–H80": 2.36, "Ti85–N87": 2.28}, "bonded_neighbours_Å": {"O79": "Si53 1.60, Ti85 1.97", "H80": "N87 1.02", "Ti85": "N105 1.89, N114 1.93, N96 1.97, N87 2.28, O79 1.97", "N87": "H80 1.02, C88 1.47, C86 1.47, Ti85 2.28"}, "loewdin_charges_e": {"O79": -0.82, "H80": 0.31, "Ti85": 1.3, "N87": -0.35, "mean of all atoms": 0.03}, "gap_eV": {"r²SCAN+rVV10": 1.47, "HSE06-D3(BJ)": 1.88}, "dipole_e_Å": 0.52}, {"state": "the surface after the step", "is": "a minimum", "lengths_Å": {"Ti85–O79": 1.87}, "bonded_neighbours_Å": {"O79": "Si53 1.61, Ti85 1.87", "Ti85": "O79 1.87, N96 1.89, N114 1.89, N105 1.89"}, "loewdin_charges_e": {"O79": -0.8, "Ti85": 1.29, "mean of all atoms": 0.03}, "gap_eV": {"r²SCAN+rVV10": 1.48, "HSE06-D3(BJ)": 1.89}, "band_edges_from_the_vacuum_eV": {"r²SCAN+rVV10": {"highest_filled": -4.4, "lowest_empty": -2.92}, "HSE06-D3(BJ)": {"highest_filled": -4.68, "lowest_empty": -2.78}}, "dipole_e_Å": 0.43}, {"state": "the leaving gas", "is": "a molecule of C₂H₇N", "lengths_Å": {"H80–N87": 1.01}, "bonded_neighbours_Å": {"H80": "N87 1.01", "N87": "H80 1.01, C86 1.45, C88 1.45"}, "loewdin_charges_e": {"H80": 0.31, "N87": -0.41, "mean of all atoms": 0.04}, "homo_lumo_gap_eV": {"r²SCAN+rVV10": 5.15, "HSE06-D3(BJ)": 5.61}}]}, "structures": {"about": "Positions in Å of the reacting groups and the atoms that hold them, with the vacuum along +z. The slab is periodic in its plane, so two bonded atoms may be printed a cell apart. The minima and saddles are r²SCAN+rVV10's.", "the path's start": "Si53 10.47 6.02 15.20; O79 10.69 5.44 16.71; H80 10.70 6.02 17.55; Ti85 11.91 5.52 19.87; C86 11.28 8.15 18.51; N87 10.76 6.85 18.94; C88 9.36 6.97 19.33; H89 10.73 8.53 17.64; H90 11.18 8.91 19.30; H91 12.33 8.07 18.24; H92 9.24 7.63 20.20; H93 8.94 5.99 19.57; H94 8.76 7.39 18.51; C95 12.14 7.28 22.10; N96 11.89 5.91 21.73; C97 11.57 5.07 22.86; H98 12.99 7.36 22.80; H99 12.38 7.89 21.22; H100 11.27 7.74 22.59; H101 11.39 4.04 22.53; H102 10.68 5.43 23.40; H103 12.40 5.04 23.58; C104 9.90 3.46 19.96; N105 11.26 3.76 19.57; C106 11.82 2.76 18.69; H107 9.52 4.21 20.66; H108 9.85 2.48 20.46; H109 9.22 3.43 19.09; H110 12.87 2.95 18.50; H111 11.73 1.76 19.14; H112 11.29 2.74 17.72; C113 14.86 6.33 19.79; N114 13.66 5.79 19.20; C115 13.82 5.46 17.79; H116 15.16 7.26 19.30; H117 14.70 6.53 20.85; H118 15.70 5.62 19.69; H119 12.89 5.09 17.36; H120 14.10 6.36 17.21; H121 14.60 4.71 17.64", "the saddle": "Si53 10.48 6.02 15.24; O79 10.69 5.53 16.76; H80 10.68 6.20 17.72; Ti85 11.87 5.49 19.85; C86 11.30 8.16 18.55; N87 10.72 6.86 18.86; C88 9.33 7.01 19.31; H89 10.73 8.67 17.76; H90 11.30 8.83 19.43; H91 12.33 8.04 18.21; H92 9.28 7.48 20.30; H93 8.83 6.04 19.35; H94 8.77 7.64 18.61; C95 12.21 7.23 22.06; N96 11.80 5.88 21.71; C97 11.35 5.11 22.84; H98 13.03 7.22 22.78; H99 12.55 7.77 21.18; H100 11.38 7.80 22.50; H101 11.06 4.11 22.52; H102 10.48 5.58 23.33; H103 12.14 5.02 23.59; C104 9.79 3.55 19.94; N105 11.16 3.78 19.51; C106 11.62 2.77 18.58; H107 9.46 4.32 20.64; H108 9.70 2.58 20.45; H109 9.10 3.54 19.08; H110 12.68 2.91 18.36; H111 11.50 1.77 19.01; H112 11.06 2.82 17.64; C113 14.84 6.22 19.80; N114 13.62 5.72 19.20; C115 13.78 5.40 17.79; H116 15.15 7.16 19.32; H117 14.69 6.41 20.86; H118 15.66 5.50 19.68; H119 12.83 5.08 17.35; H120 14.11 6.29 17.22; H121 14.53 4.62 17.64", "the path's end": "Si53 10.51 6.04 15.26; O79 10.83 5.66 16.78; H80 9.19 6.98 17.86; Ti85 11.19 5.41 18.71; C86 10.52 8.42 18.32; N87 9.78 7.20 18.66; C88 8.91 7.43 19.82; H89 9.85 9.25 18.08; H90 11.16 8.70 19.16; H91 11.15 8.23 17.45; H92 9.52 7.71 20.68; H93 8.37 6.51 20.07; H94 8.19 8.22 19.62; C95 12.39 7.02 20.91; N96 11.51 5.92 20.58; C97 10.90 5.39 21.77; H98 13.15 6.71 21.64; H99 12.91 7.39 20.02; H100 11.85 7.87 21.37; H101 10.22 4.57 21.52; H102 10.33 6.15 22.33; H103 11.66 5.00 22.46; C104 8.93 3.72 19.14; N105 10.37 3.75 19.10; C106 10.98 2.53 19.57; H107 8.50 4.59 18.64; H108 8.54 3.69 20.17; H109 8.54 2.84 18.61; H110 12.07 2.59 19.48; H111 10.74 2.33 20.62; H112 10.63 1.67 18.99; C113 14.04 4.75 19.41; N114 13.08 5.15 18.39; C115 13.79 5.48 17.18; H116 14.77 5.55 19.61; H117 13.53 4.51 20.34; H118 14.61 3.87 19.07; H119 13.11 5.65 16.35; H120 14.39 6.40 17.30; H121 14.47 4.66 16.90"}, "run_times": ["search for the step's paths with the learned potential PET-MAD and D3(BJ) (121 atoms): 1,700 s on 16 vCPUs (Intel Xeon).", "first guesses at the step's saddles with the learned potential PET-MAD and D3(BJ) (121 atoms): 438 s on 16 vCPUs (AMD EPYC).", "searches for saddles and their ends with a learned potential, and not DFT, 3 runs (121 atoms): 35 to 83 s each on one shared H100.", "turning groups about their bonds, with no energies: 4 s on 4 vCPUs (AMD EPYC).", "relaxations with a learned potential, and not DFT, 2 runs (111 to 121 atoms): 30 to 34 s each on one shared H100.", "checks of the proposed structures with the learned potential PET-MAD and D3(BJ), 2 runs (121 atoms): 81 to 250 s each on 8 vCPUs (Intel Xeon).", "r²SCAN+rVV10 relaxation in our DFT code, with the learned potential PET-MAD choosing the steps, 10 runs (84 to 121 atoms): 71 to 745 s each on 16 vCPUs (AMD EPYC, Intel Xeon).", "r²SCAN+rVV10 single point in our DFT code, with a search for lower electronic states, 13 runs (84 to 121 atoms): 143 to 1,022 s each on 16 vCPUs (AMD EPYC, AMD EPYC 9755, Intel Xeon).", "r²SCAN+rVV10 relaxation of a molecule in our DFT code, with the learned potential PET-MAD choosing the steps (37 atoms): 52 s on 16 vCPUs (AMD EPYC).", "r²SCAN+rVV10 single point of a molecule in our DFT code, with a search for lower electronic states (37 atoms): 44 s on 16 vCPUs (AMD EPYC).", "r²SCAN+rVV10 search for saddles and their ends in our DFT code, with the learned potential PET-MAD choosing the steps (121 atoms): 2,831 s on 16 vCPUs (AMD EPYC).", "search for the lowest product with the learned potential PET-MAD and D3(BJ) (121 atoms): 941 s on 16 vCPUs (AMD EPYC).", "r²SCAN+rVV10 relaxation of a molecule in our DFT code, with the learned potential PET-MAD choosing the steps, 2 runs (10 atoms): 21 to 24 s each on 8 vCPUs (AMD EPYC).", "r²SCAN+rVV10 single point of a molecule in our DFT code, with a search for lower electronic states, 2 runs (10 atoms): 19 to 21 s each on 8 vCPUs (AMD EPYC).", "rev-vdW-DF2 single point of a molecule in our DFT code, with a search for lower electronic states (37 atoms): 24 s on 16 vCPUs (AMD EPYC).", "RPBE single point of a molecule in our DFT code, with a search for lower electronic states (37 atoms): 13 s on 16 vCPUs (AMD EPYC).", "HSE06-D3(BJ) single point of a molecule in our DFT code, with a search for lower electronic states (37 atoms): 13 s on one H200.", "ωB97M-V single point of a molecule in our DFT code, with a search for lower electronic states (37 atoms): 21 s on one H200.", "rev-vdW-DF2 single point of a molecule in our DFT code, with a search for lower electronic states (10 atoms): 15 s on 8 vCPUs (AMD EPYC).", "RPBE single point of a molecule in our DFT code, with a search for lower electronic states (10 atoms): 8 s on 8 vCPUs (AMD EPYC).", "HSE06-D3(BJ) single point of a molecule in our DFT code, with a search for lower electronic states (10 atoms): 19 s on 8 vCPUs (AMD EPYC).", "ωB97M-V single point of a molecule in our DFT code, with a search for lower electronic states (10 atoms): 45 s on 8 vCPUs (AMD EPYC).", "rev-vdW-DF2 single point in our DFT code, with a search for lower electronic states (84 atoms): 53 s on 16 vCPUs (AMD EPYC).", "RPBE single point in our DFT code, with a search for lower electronic states (84 atoms): 192 s on 16 vCPUs (Intel Xeon).", "HSE06-D3(BJ) single point in our DFT code, with a search for lower electronic states (84 atoms): 449 s on 16 vCPUs (AMD EPYC).", "ωB97M-V single point in our DFT code, with a search for lower electronic states (84 atoms): 3,604 s on 16 vCPUs (Intel Xeon).", "rev-vdW-DF2 single points on 4 structures in our DFT code, with a search for lower electronic states (121 atoms): 344 s on 16 vCPUs (AMD EPYC).", "RPBE single points on 4 structures in our DFT code, with a search for lower electronic states (121 atoms): 305 s on 16 vCPUs (AMD EPYC).", "HSE06-D3(BJ) single points on 4 structures in our DFT code, with a search for lower electronic states (121 atoms): 92 s on one H100.", "ωB97M-V single points on 4 structures in our DFT code, with a search for lower electronic states (121 atoms): 338 s on one H100.", "r²SCAN+rVV10 force constants by finite differences in our DFT code, 6 runs (37 to 121 atoms): 469 to 3,442 s each on 16 vCPUs (AMD EPYC, Intel Xeon).", "r²SCAN+rVV10 force constants by finite differences in our DFT code (10 atoms): 179 s on 8 vCPUs (AMD EPYC)."]}